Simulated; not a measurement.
{"formula": "SrMgGe", "space_group": "Pnma", "property": "point defect", "of": {"defect": "La on Sr's site"}, "method": {"name": "r²SCAN supercell at one k-point, searched from several starting structures in PBEsol, corrected for its size, and set against HSE06's band edges", "program": "VASP 6.6.1, with our DFT code for the band edges and the permittivity, and pydefect 0.10.1 for the correction", "known_error": "Twenty donors' levels were 0.15 eV from measured ones on average, but the seven deeper than 0.1 eV were 0.4 off and the worst 1.4; formation energies were 0.5 eV off for Schottky and Frenkel pairs, nearly all in halides, and a like calculation of neutral oxygen vacancies was 0.8 eV off."}, "notes": ["Aligned by the mean electrostatic potential, HSE06's valence-band top lies 0.12 eV below r²SCAN's, and its conduction-band bottom 0.02 eV below r²SCAN's, whose gap is 0.30 eV with the supercell's settings. Unless it is said below, a deep level stays put while those edges move, so its depth changes by that edge's shift.", "Only the nearest neighbours are listed, so longer bonds may be left out.", "The remaining notes are on the crystal's structure and ground state.", "A real form can lie above another if it is made at high pressure or temperature. DFT can also misrank two forms, as r²SCAN puts rutile above anatase, and hcp Co above bcc."], "caution": "Some of these results are doubtful; see the notes after them.", "values": {"host_band_gap_eV": 0.39, "stable_charges": [1, 0], "further_charges_may_be_stable": true, "transition_levels": [{"charges": "+1/0", "above_valence_band_eV": 0.39, "below_conduction_band_eV": 0.01, "kind": "shallow donor"}], "formation_energy_with_fermi_level_at_valence_band_top_eV": {"+1": -0.09, "0": 0.3}, "formation_energy_with_fermi_level_in_mid_gap_eV": 0.11, "growth_for_these_energies": {"favours_the_defect": "most", "chemical_potentials_from_elements_at_0_K_eV": {"La": -0.78, "Sr": -0.52}, "in_equilibrium_with": ["solid La₂Mg₁₇ from the Materials Project", "solid La₄Mg₇Ge₆", "solid La₂MgGe₂ (structure by analogy)"]}}, "structure": {"cell": {"a": 7.842, "b": 4.605, "c": 8.567}, "sites": [["Sr", "4c", 0.0151, 0.25, 0.1834], ["Mg", "4c", 0.1413, 0.25, 0.5629], ["Ge", "4c", 0.2803, 0.25, 0.8914]], "relaxed_in": "r²SCAN", "starting_structure": "a calculated one from the Materials Project"}, "ground_state": {"method": "r²SCAN", "program": "our DFT code", "energy_above_hull_meV_per_atom": 11, "magnetic_order": "none"}, "notes_on_the_results": {"notes": ["Charges from +1 to −1 were calculated, in a supercell of 48 atoms whose images lie 11.6 Å apart. There, at one mean-value k-point, away from Γ, VASP relaxed eleven defect structures with PBEsol, and then, with r²SCAN, the best at each charge that the defect held. A relaxation stops, often at its first step in the second functional, once it is predicted to gain under 4 meV more in the first or 8 meV in the second, and that gain is counted. One that runs out of steps may have up to 50 meV left. The size correction (after Kumagai and Oba) uses a static permittivity of 23 to 31 by axis, from our DFT code's perturbation theory with r²SCAN. That functional gives this crystal a direct gap of only 0.32 eV, so the permittivity is a rough one, from a coarse k-mesh that avoids the points of high symmetry.", "The level (+1/0) is shallow: no deeper state of its electron was found by a search that began in PBEsol, and a hydrogen-like model with a calculated band mass of 0.3 free-electron masses binds it by under 0.01 eV.", "At a charge of +1, it has 5 Ge at 3.14 to 3.27 Å, 6 Mg at 3.39 to 3.71 Å and 2 Sr at 3.92 to 3.96 Å, where Sr had 5 Ge at 3.25 to 3.33 Å, 6 Mg at 3.40 to 3.69 Å and 2 Sr at 3.90 Å.", "Where La has a partly filled d or f shell, its levels are less sure, since r²SCAN misplaces such a shell. At a charge of −1 the extra electrons spread widely from each of the search's usual starting structures that settled in PBEsol, whose conduction band lies too low. So four distorted starting structures were relaxed again at a k-point where that band lies 0.26 eV higher. None gave a settled structure with those electrons localised in the gap. A DX centre isn't ruled out.", "With the Fermi level at the valence-band top, the formation energy is 0.98 eV at a charge of −1. By these runs that charge is never stable, and in a larger cell the defect may not keep it.", "With the Fermi level less than 0.09 eV above the valence-band top its energy is below zero, so it would form until it had pushed the Fermi level back.", "The remaining notes are on the crystal's structure and ground state.", "The crystal lies 11 meV per atom above another structure of this formula, one built by analogy with a form of BaMgGe, in space group P4/nmm.", "In r²SCAN, a gap as narrow as this crystal's is often half the real one, or less."]}, "run_times": {"this_property": ["Our DFT code, r²SCAN single point (12 atoms, 45 k-points): 9 s on 4 vCPUs (AMD EPYC).", "Our DFT code, HSE06 single point with band energies (12 atoms, 54 k-points, bands at 4 k-points): 85 s on 16 vCPUs (AMD EPYC).", "Our DFT code, r²SCAN single point with band energies (12 atoms, 72 k-points, bands at 4 k-points): 10 s on 4 vCPUs (AMD EPYC).", "Our DFT code, r²SCAN DFPT permittivity and Born charges with their ground state (12 atoms, 45 k-points): 1.7 min on 16 vCPUs (AMD EPYC).", "Our DFT code, r²SCAN DFPT Γ-point phonons with their ground state (12 atoms, 45 k-points): 11 min on 16 vCPUs (AMD EPYC).", "pydefect, finite-size charge corrections, 12 runs: 2 to 3 s each on 4 vCPUs (Intel Xeon), summing to 28 s.", "Its runs, timed or not, include those on the perfect crystal, and any on an element, but not those behind its hull of competing phases."]}}